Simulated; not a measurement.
{"formula": "SrGeO3", "space_group": "Pm-3m", "property": "point defect", "of": {"defect": "O vacancy"}, "method": {"name": "HSE06 supercell at one k-point, with the atoms held where r²SCAN left them after a search in PBEsol, and corrected for its size", "program": "VASP 6.6.1, with our DFT code for the band gap and the permittivities, and pydefect 0.10.1 for the correction", "known_error": "Seven anion vacancies' levels were 0.5 eV from measured ones on average."}, "notes": ["Charges from +2 to 0 were calculated, in a supercell of 80 atoms whose images lie 10.8 Å apart. There, at one mean-value k-point, away from Γ, VASP relaxed six defect structures with PBEsol, and then, with r²SCAN, the best at each charge that the defect held. A relaxation stops, often at its first step in the second functional, once it is predicted to gain under 4 meV more in the first or 8 meV in the second, and that gain is counted. One that runs out of steps may have up to 50 meV left. The size correction (after Kumagai and Oba) uses a static permittivity of 20.", "A shallow level's depth isn't the hybrid's own, since the model takes its mass and permittivity from the study in r²SCAN.", "The remaining notes are on the crystal's structure and ground state.", "The measured crystal that matches it was made under high pressure, and may be only metastable at normal pressure.", "A real form can lie above another if it is made at high pressure or temperature. DFT can also misrank two forms, as r²SCAN puts rutile above anatase, and hcp Co above bcc."], "caution": "Some of these results are doubtful; see the notes after them.", "values": {"host_band_gap_eV": 2.01, "stable_charges": [2, 1, 0], "further_charges_may_be_stable": true, "transition_levels": [{"charges": "+2/+1", "above_valence_band_eV": 1.98, "below_conduction_band_eV": 0.02, "kind": "shallow donor"}, {"charges": "+1/0", "above_valence_band_eV": 2.01, "below_conduction_band_eV": 0.0, "kind": "shallow donor"}]}, "structure": {"cell": {"a": 3.803}, "sites": [["Sr", "1a", 0, 0, 0], ["Ge", "1b", 0.5, 0.5, 0.5], ["O", "3c", 0, 0.5, 0.5]], "relaxed_in": "r²SCAN", "starting_structure": "a measured one from the Crystallography Open Database"}, "ground_state": {"method": "r²SCAN", "program": "our DFT code", "energy_above_hull_meV_per_atom": 84, "magnetic_order": "none"}, "notes_on_the_results": {"notes": ["The perfect crystal gains by a distortion that a defect or a carrier set off in another calculation, so it is probably unstable at 0 K, and these numbers are for the undistorted form.", "VASP then ran HSE06 on two of the defect's structures and on the perfect cell, with the atoms held. Those are the states that were stable in r²SCAN or might become so, and the hybrid hasn't tested any other charge. The valence-band top is the perfect cell's highest level, moved by r²SCAN's step from its k-point to the true top, and the gap of 2.0 eV is HSE06's by our DFT code.", "As the Fermi level rises through the gap, the defect's charge goes from +2 to +1, then 0. (+2/+1) is shallow: no deeper state of its electron was found, and a hydrogen-like model with a calculated band mass of 0.19 free-electron masses binds it by roughly 0.024 eV. (+1/0) is shallow: no deeper state of its electron was found, and a hydrogen-like model with a calculated band mass of 0.19 free-electron masses binds it by under 0.01 eV. No negative state was found to be stable in the gap.", "Counting from the valence-band top, the study from r²SCAN's energies, in the same gap, has (+2/+1) shallow, about 0.024 eV from the conduction-band bottom by a hydrogen-like model; (+1/0) shallow, under 0.01 eV from the conduction-band bottom by a hydrogen-like model.", "At a charge of +2, its 2 nearest Ge (at first 1.90 Å away) move about 0.2 Å outwards.", "No run was made at a negative charge, since the search stops where PBEsol shows no level of the defect's own for more electrons, so such a state isn't ruled out.", "The remaining notes are on the crystal's structure and ground state.", "The crystal lies 84 meV per atom above another structure of this formula, a measured one (COD 1530475) in space group P-1.", "At its size, the gap in r²SCAN is typically 20 to 40% too narrow, by our tests, and can be under half the real one."]}, "run_times": {"this_property": ["Our DFT code, r²SCAN single point (5 atoms, 256 k-points): 3 s on 4 vCPUs (AMD EPYC 9R45).", "Our DFT code, HSE06 single point (5 atoms, 256 k-points): 8 s on 16 vCPUs (Intel Xeon).", "Our DFT code, r²SCAN single point with band energies (5 atoms, 500 k-points, bands at 4 k-points): 4 s on 4 vCPUs (Intel Xeon 6975P-C).", "Our DFT code, r²SCAN DFPT Γ-point phonons, permittivity and Born charges with their ground state (5 atoms, 256 k-points, further k-points of its own for the field's response): 26 s on 4 vCPUs (Intel Xeon 6975P-C).", "pydefect, finite-size charge corrections, 7 runs: 2 to 3 s each on 4 vCPUs (AMD EPYC), summing to 15 s.", "Its runs, timed or not, include those on the perfect crystal, and the semilocal search for the defect's structures."]}}